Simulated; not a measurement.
{"formula": "OsBr2F2", "space_group": "Cmmm", "property": "magnetic ordering temperature, exchange couplings and magnons", "method": {"name": "r²SCAN+rVV10 fit to collinear orders' energies, with a classical Monte Carlo", "program": "The DFT code and UppASD 6.0.2", "known_error": "On insulators in our tests, it came within a quarter of the measured ordering temperature for 8 of 17, and was mostly too high."}, "notes": ["The couplings are from the energies of collinear orders, with the relaxed crystal held. 18 runs were made, in cells of up to 20 atoms. The k-meshes have 30 to 63 points.", "The magnons are from linear spin-wave theory without anisotropy.", "The Curie–Weiss temperature is much rougher than an ordering temperature, and can have the wrong sign where couplings compete.", "A coupling's neighbours are the number of such pairs that an atom of its first site has, on average.", "With the same couplings, quantum spins S would have mean-field and Curie–Weiss temperatures (S + 1)/S times as large as these classical ones.", "The values leave out spin–orbit coupling.", "The remaining notes are on the crystal's structure and ground state.", "Without a U, the gap in r²SCAN+rVV10 of a compound with moments on an open d shell can be several times too narrow.", "The magnetic orders were compared without spin–orbit coupling, which is strong on Os, and can change which is lowest.", "r²SCAN+rVV10 can choose the wrong magnetic order, or give one to a crystal that really has none."], "caution": "The crystal's structure or ground state is in some doubt; see the notes after the results.", "values": {"neel_temperature_K": 60, "mean_field_temperature_K": 147, "curie_weiss_temperature_K": -212, "model_keeps_the_order": true, "magnon_bandwidth_meV": 45, "fastest_magnon_speed_km_per_s": 25, "slowest_magnon_speed_km_per_s": 6.3, "mean_spins_with_what_they_induce_μB": {"Os": 2.0}, "chief_couplings": [{"pair": "Os–Os", "distance_Å": 3.71, "neighbours": 2, "spins": "opposed", "J_meV": -17.2}, {"pair": "Os–Os", "distance_Å": 5.14, "neighbours": 4, "spins": "parallel", "J_meV": -1.8}, {"pair": "Os–Os", "distance_Å": 6.34, "neighbours": 8, "spins": "opposed", "J_meV": -1.5}, {"pair": "Os–Os", "distance_Å": 7.43, "neighbours": 2, "spins": "parallel", "J_meV": -0.45}, {"pair": "Os–Os", "distance_Å": 7.46, "neighbours": 2, "spins": "parallel", "J_meV": -0.27}]}, "structure": {"cell": {"a": 7.464, "b": 7.078, "c": 3.713}, "sites": [["Os", "2a", 0, 0, 0], ["Br", "4j", 0, 0.2361, 0.5], ["F", "4g", 0.2537, 0, 0]], "relaxed_in": "r²SCAN+rVV10", "starting_structure": "a calculated one, made by putting other elements into a structure from the Materials Project or the Crystallography Open Database and relaxing it with the learned potential PET-OMat"}, "ground_state": {"method": "r²SCAN+rVV10", "program": "dft", "energy_above_hull_meV_per_atom": 0, "magnetic_order": "antiferromagnetic"}, "notes_on_the_results": {"notes": ["They are fitted to E = −Σ J e·e over pairs of unit vectors, so a positive J favours parallel spins. There are 6 couplings, out to 7.5 Å, which take in those of longer bonds. Of the couplings, 1 is too small to tell from none, and taken as none. The fit misses the energies by 0.27 meV per spin, where those energies span 47 meV per spin.", "All of one atom's couplings add up to: Os +37.9 meV. In such a sum each counts as positive where it favours this order. In the model, parallel spins lie 46 meV per spin above this order, with the structure held.", "In the model this order is stable against every small turn, so no spiral, canting or other order lies lower.", "The remaining notes are on the crystal's structure and ground state.", "By the formula's charges, its Os has four 5d electrons, and in an octahedron spin–orbit coupling usually leaves such an ion with no moment (J = 0). So the real crystal may well have no moments on Os, and no order of them. In our tests K₂OsBr₆ and Ba₂YIrO₆ kept their moments even with the coupling, though both are really non-magnetic (Warzanowski et al., doi:10.1103/PhysRevB.108.125120, 2023; and Hammerath et al., arXiv:1707.06027, 2017)."]}, "run_times": {"this_property": ["r²SCAN+rVV10 single point, 12 runs (spin-polarised): from 9 s (10 atoms, 54 k-points) to 28 s (20 atoms, 32 k-points) on 4 vCPUs (Intel Xeon), summing to 2.9 min.", "r²SCAN+rVV10 single point, 6 runs (20 atoms, spin-polarised): from 4 s (30 k-points) to 10 s (36 k-points) on 16 vCPUs, summing to 42 s.", "UppASD, classical Heisenberg Monte Carlo temperature scan with the model's ground state and spin waves (2 spins and 18 couplings per cell, supercells of some thousands of spins): 16 s on 16 vCPUs (Intel Xeon).", "Together these used 27 vCPU-minutes."]}}